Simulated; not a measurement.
{"material": "ReBe2", "structure_type": "space group P6_3/mmc", "space_group": "P6_3/mmc (194)", "method": "Plane-wave PAW DFT, on a perfect, fully ordered crystal. r²SCAN, PBEsol and RPBE each relaxed it at 0 K within its space group, and searched its primitive cell for a lower electronic or magnetic state. Each keeps its own lattice. The main method is r²SCAN, whose lattice and moments any further method takes, with no such search. Spin–orbit coupling is left out unless it's named. Each film or square line is a flawless single crystal at 295 K, with the bulk's bands, and with walls that are assumed to scatter every electron diffusely. Grain boundaries, liners, surface states and confinement are left out, so the narrowest widths only show that model's limit. It's solved in the relaxation-time approximation, in which each state takes the transport time of the nearest patch of the Fermi surface in the bulk's full Boltzmann solution for scattering by phonons. A mean is over 192 evenly spread orientations, as for long grains in series.", "lab_check": "This model passed its lab check on elemental metals' films. With diffuse faces the main method differed from 16 measured rises in resistivity of thin single-crystal films, of 6 elemental metals and nearly all from one laboratory, by 39% on average (12 too low), where our limit for passing is 50%, and gave about half of the one magnet's. It differed from 12 less certain values by a factor of 1.5 on average. An earlier study of this model missed a stricter limit on more films. Lines are unchecked. No compound has a firm check.", "conventional_cell_by_method": {"r²SCAN": {"a_A": 4.3567, "c_A": 7.1087}, "PBEsol": {"a_A": 4.3437, "c_A": 7.085}, "RPBE": {"a_A": 4.3965, "c_A": 7.1708}}, "primitive_cell_in_r²SCAN": {"vectors_A": [[4.3567, 0.0, 0.0], [-2.1783, 3.773, 0.0], [0.0, 0.0, 7.1087]], "fractional_sites": [["Re", 0.3333, 0.6667, 0.0618], ["Re", 0.6667, 0.3333, 0.5618], ["Re", 0.6667, 0.3333, 0.9382], ["Re", 0.3333, 0.6667, 0.4382], ["Be", 0.0, 0.0, 0.0], ["Be", 0.0, 0.0, 0.5], ["Be", 0.8309, 0.6618, 0.25], ["Be", 0.3382, 0.1691, 0.25], ["Be", 0.8309, 0.1691, 0.25], ["Be", 0.1691, 0.3382, 0.75], ["Be", 0.6618, 0.8309, 0.75], ["Be", 0.1691, 0.8309, 0.75]]}, "largest_difference_from_a_fuller_solution_on_the_Cartesian_axes_at_5_to_20_nm_percent": {"r²SCAN": 1.2, "PBEsol": 1.3, "RPBE": 1.2, "r²SCAN with spin–orbit coupling": 1.2}, "widths_nm": [2, 3, 4, 5, 7, 10, 15, 20, 30, 50], "mean_resistivity_uohm_cm": {"r²SCAN": {"bulk": 15.4, "film": [38.3, 31.3, 27.5, 25.2, 22.4, 20.2, 18.5, 17.7, 16.8, 16.2], "line": [64.5, 48.2, 40.0, 35.0, 29.2, 24.9, 21.5, 19.9, 18.3, 17.1]}, "PBEsol": {"bulk": 15.0, "film": [37.8, 30.8, 27.1, 24.7, 22.0, 19.8, 18.1, 17.3, 16.5, 15.9], "line": [63.9, 47.7, 39.5, 34.6, 28.8, 24.5, 21.2, 19.5, 17.9, 16.7]}, "RPBE": {"bulk": 17.3, "film": [40.8, 33.5, 29.6, 27.2, 24.3, 22.1, 20.4, 19.6, 18.7, 18.1], "line": [67.1, 50.6, 42.2, 37.1, 31.3, 26.9, 23.5, 21.8, 20.2, 19.0]}, "r²SCAN with spin–orbit coupling": {"bulk": 17.1, "film": [41.3, 33.8, 29.8, 27.3, 24.4, 22.1, 20.4, 19.5, 18.6, 18.0], "line": [68.4, 51.4, 42.8, 37.6, 31.5, 27.0, 23.5, 21.8, 20.2, 18.9]}}, "least_and_most_of_the_orientations_tried_in_r²SCAN_uohm_cm": {"film": {"5 nm": [17.3, 28.3], "10 nm": [14.4, 22.7], "20 nm": [12.9, 19.8]}, "line": {"5 nm": [22.9, 38.8], "10 nm": [17.1, 27.5], "20 nm": [14.2, 22.2]}}, "by_top_face_in_r²SCAN_uohm_cm": {"(0001), with the current along [11-20]": {"film": {"5 nm": 25.7, "10 nm": 21.6, "20 nm": 19.4}, "line": {"5 nm": 37.4, "10 nm": 27.1, "20 nm": 22.0}}, "(0001), with the current at right angles to [11-20]": {"film": {"5 nm": 25.7, "10 nm": 21.6, "20 nm": 19.4}, "line": {"5 nm": 37.7, "10 nm": 27.2, "20 nm": 22.0}}, "(10-10), with the current along [-12-10]": {"film": {"5 nm": 27.8, "10 nm": 22.5, "20 nm": 19.7}, "line": {"5 nm": 37.4, "10 nm": 27.2, "20 nm": 22.0}}, "(10-10), with the current at right angles to [-12-10]": {"film": {"5 nm": 17.4, "10 nm": 14.4, "20 nm": 12.9}, "line": {"5 nm": 22.9, "10 nm": 17.2, "20 nm": 14.2}}, "(11-20), with the current along [0001]": {"film": {"5 nm": 17.3, "10 nm": 14.4, "20 nm": 12.9}, "line": {"5 nm": 22.9, "10 nm": 17.1, "20 nm": 14.2}}, "(11-20), with the current at right angles to [0001]": {"film": {"5 nm": 27.8, "10 nm": 22.5, "20 nm": 19.8}, "line": {"5 nm": 37.7, "10 nm": 27.2, "20 nm": 22.0}}, "(10-11), with the current along [-12-10]": {"film": {"5 nm": 28.0, "10 nm": 22.6, "20 nm": 19.8}, "line": {"5 nm": 37.7, "10 nm": 27.3, "20 nm": 22.1}}, "(10-11), with the current at right angles to [-12-10]": {"film": {"5 nm": 20.8, "10 nm": 16.9, "20 nm": 14.8}, "line": {"5 nm": 27.6, "10 nm": 20.1, "20 nm": 16.3}}}, "mean_resistivity_of_a_10_nm_line": {"range_across_methods_as_percent_of_their_mean": 9.7, "over_copper's_in_the_same_functional": {"r²SCAN": 3.07, "PBEsol": 3.05, "RPBE": 3.1, "r²SCAN with spin–orbit coupling": 3.33}}, "mean_resistivity_of_a_5_nm_line": {"range_across_methods_as_percent_of_their_mean": 8.3, "over_copper's_in_the_same_functional": {"r²SCAN": 2.41, "PBEsol": 2.41, "RPBE": 2.41, "r²SCAN with spin–orbit coupling": 2.59}}, "run_times": ["r²SCAN relaxation of the crystal, with a search for lower electronic states, in the DFT code (12 atoms): 59 s on 32 vCPUs (Intel Xeon).", "PBEsol relaxation of the crystal, with a search for lower electronic states, in the DFT code (12 atoms): 41 s on 32 vCPUs (Intel Xeon).", "RPBE relaxation of the crystal, with a search for lower electronic states, in the DFT code (12 atoms): 76 s on 32 vCPUs (Intel Xeon).", "r²SCAN phonons and phonon-limited resistivity, in the DFT code (12 atoms): 97 s on one H100.", "PBEsol phonons and phonon-limited resistivity, in the DFT code (12 atoms): 521 s on 32 vCPUs (AMD EPYC).", "RPBE phonons and phonon-limited resistivity, in the DFT code (12 atoms): 110 s on one H100.", "r²SCAN with spin–orbit coupling phonons and phonon-limited resistivity, in the DFT code (12 atoms): 255 s on one H100."]}